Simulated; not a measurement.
{"material": "amorphous Ge₃₅Sb₃₄Te₃₁", "family": "selector and phase-change alloys", "design": {"base": "Sb", "second": "Te", "second_percent": 31, "third": "Ge", "third_percent": 35, "fourth": null, "fourth_percent": 0}, "nominal_atomic_percent": {"Ge": 35.0, "Sb": 34.0, "Te": 31.0}, "method": "One cell of this glass, which learned potentials quenched from the melt and DFT then relaxed. One cell's values scatter about the glass's. The melts were cooled under a load, which was chosen to bring six trial glasses near their measured densities. So fast a quench leaves more disorder than a real glass has, and the composition may really crystallise or unmix. The cells were relaxed in r²SCAN+rVV10 at one k-point, without spin, first by VASP and then more tightly by our DFT code, which moved this cell's atoms by up to 0.14 Å. The density, the neighbours, the spectrum and HSE06's levels are our DFT code's, of the cells as it left them. The moduli, the formation energy and any dielectric constant are VASP's, of the cells as VASP had left them. A cell counts as relaxed if no force is over 0.15 eV/Å. A learned potential proposes how the ions follow a strain or a field, and directions in which it slides are pinned. That can leave one cell's modulus a fifth too high. The moduli are Voigt's averages, an upper bound. Neighbours are counted within 0.4 Å of the sum of their covalent radii but not across four-membered rings, and their means are over the atoms. The mean bond length averages each kind of bond's median. The formation energy is from the elements' crystals and molecules, whose runs had their own cutoff and k-meshes, with no correction. The electrons' responses are plain r²SCAN's. The spectrum is our DFT code's, of independent electrons on a 2×2×2 mesh, with the empty bands raised by HSE06's shift. Tauc's line is fitted where α is 100,000 to 400,000 per cm. The index is at 1550 nm, from that spectrum alone. The index leaves out the defects' absorption, below the Tauc gap or under 0.25 eV in r²SCAN. A nearly gapless cell's index can be a fifth from the others'. In plain r²SCAN this cell's gap is 0.30 eV at Γ, but 0.04 eV on the spectrum's mesh, so a gap at Γ overstates its band gap.", "check_against_measurements": {"summary": "Against measurements on chalcogenide films and glasses, this method's mean error, and its root-mean-square error in a change, were: density 3% low and 4% (32 cases, and 1 with no value); Young's modulus 14% low and 20% (32 cases); index 7% high and 11% (18 cases); dielectric constant κ 4% high and 24% (8 cases, and 2 with no value); Tauc gap 22% low and 29% (27 cases). Over amorphous materials of all sorts, they were 1% high and 2% for 50 bond lengths, and 1% high and 13% for 53 coordination numbers. Between like materials the Tauc gap did no better than predicting no change. There were too few cases to judge dielectric constant κ. No formation energy or thermal conductivity was compared. The check didn't have our DFT code's relaxation, spectra and levels, so the errors with those are untested.", "properties": {"density": {"bar": "met", "least_change_taken_as_resolved": "10%"}, "Young's modulus": {"bar": "missed, with an error in a change of 20%, against a bar of 13% and 44% for predicting no change", "least_change_taken_as_resolved": "22%"}, "refractive index": {"bar": "missed, with an error in a change of 11%, against a bar of 3.5% and 22% for predicting no change", "least_change_taken_as_resolved": "13%"}, "mean bond length": {"bar": "missed, with an error in a change of 2.7% among films, against a bar of 2% and 22% for predicting no change", "least_change_taken_as_resolved": "4%"}, "mean coordination number": {"bar": "missed, with an error in a change of 13% (15% among films), against a bar of 10% and 69% for predicting no change", "least_change_taken_as_resolved": "17%"}}, "failed": {"Tauc gap, between like materials": "an error in a change of 29%, against a bar of 9% and 24% for predicting no change"}}, "atoms_in_the_cell": {"Ge": 35, "Sb": 34, "Te": 31}, "density_g_per_cm3": 5.804, "youngs_modulus_gpa": null, "mean_coordination": 3.14, "mean_bond_length_angstrom": 2.742, "formation_energy_ev_per_atom": 0.105, "refractive_index": 5.428, "tauc_gap_ev": 0.224, "bulk_modulus_gpa": null, "shear_modulus_gpa": null, "hse06_gap_between_levels_at_gamma_ev": 0.415, "failures": ["It gave no response to a field. As VASP had left it, its gap in r²SCAN is under 0.25 eV, which is too narrow for a finite field."], "structure_from_the_learned_potential": {"cubic_cell_side_angstrom": 14.47, "positions_angstrom": {"Ge": [[12.665, 11.344, 10.809], [0.191, 12.736, 10.409], [12.938, 1.932, 5.019], [13.655, 4.961, 3.216], [6.709, 0.184, 9.026], [2.366, 13.465, 3.491], [1.418, 9.651, 8.755], [8.204, 5.677, 8.825], [4.676, 9.262, 11.038], [11.488, 11.633, 13.024], [1.444, 6.623, 1.193], [3.378, 14.009, 5.724], [9.987, 0.761, 13.995], [1.696, 0.315, 7.421], [9.406, 9.431, 1.881], [0.125, 2.089, 6.838], [9.338, 3.98, 12.818], [10.712, 7.496, 6.096], [8.391, 2.997, 4.842], [5.459, 0.882, 5.859], [8.117, 4.008, 10.667], [13.23, 9.014, 0.796], [8.698, 13.277, 2.851], [5.366, 5.921, 12.885], [6.916, 5.514, 2.375], [12.065, 5.149, 1.133], [3.289, 8.032, 6.275], [2.504, 8.149, 14.025], [13.695, 6.727, 0.141], [10.331, 9.528, 9.116], [8.379, 2.551, 0.114], [6.036, 1.932, 0.153], [10.15, 5.933, 14.013], [11.073, 9.614, 14.355], [13.269, 9.333, 3.318]], "Sb": [[6.887, 9.046, 4.325], [11.379, 2.307, 12.304], [5.43, 0.01, 1.847], [0.764, 11.936, 0.667], [1.335, 3.286, 3.444], [5.416, 12.807, 13.924], [0.56, 0.538, 11.724], [2.367, 11.161, 10.716], [9.274, 13.089, 12.569], [1.806, 10.303, 6.14], [13.037, 2.037, 8.994], [11.159, 11.66, 6.176], [13.303, 9.049, 9.404], [5.841, 11.718, 3.994], [10.678, 0.629, 2.096], [13.864, 7.013, 11.944], [1.911, 4.022, 0.703], [10.985, 7.84, 12.364], [4.27, 12.809, 9.305], [2.675, 0.699, 1.407], [5.765, 8.609, 6.979], [2.527, 7.223, 8.685], [3.776, 5.905, 4.734], [10.539, 2.813, 7.682], [8.716, 9.415, 11.294], [0.084, 6.24, 7.394], [13.674, 4.767, 9.751], [2.437, 13.511, 13.456], [13.746, 1.19, 2.563], [1.863, 4.075, 6.775], [6.004, 5.725, 6.724], [2.751, 1.048, 9.831], [4.322, 11.684, 6.586], [9.649, 3.308, 2.364]], "Te": [[10.706, 12.287, 9.31], [11.13, 7.671, 3.106], [5.815, 2.644, 3.975], [10.857, 0.595, 5.849], [6.323, 11.381, 10.664], [3.334, 11.092, 2.763], [5.742, 0.703, 12.348], [8.091, 11.98, 0.454], [8.23, 5.78, 5.002], [4.766, 9.386, 13.765], [9.053, 9.74, 6.692], [5.008, 7.517, 2.72], [12.068, 4.462, 5.264], [4.82, 4.224, 0.675], [12.956, 13.351, 14.311], [10.809, 11.589, 3.213], [13.264, 3.136, 14.293], [2.572, 6.244, 12.268], [5.544, 3.869, 11.107], [0.576, 7.247, 3.706], [10.755, 6.355, 8.877], [14.309, 13.19, 4.047], [14.355, 12.95, 7.815], [9.023, 1.601, 9.874], [7.473, 13.795, 6.523], [5.37, 2.308, 8.015], [2.015, 3.853, 9.724], [0.458, 9.772, 13.196], [7.005, 7.307, 10.686], [7.998, 7.114, 0.415], [12.901, 9.356, 6.448]]}}, "structure_relaxed_by_dft": {"cubic_cell_side_angstrom": 14.492, "positions_angstrom": {"Ge": [[12.705, 11.351, 10.916], [0.249, 12.744, 10.64], [13.01, 2.055, 5.029], [13.623, 5.265, 3.282], [6.82, 14.49, 8.803], [2.469, 13.462, 3.669], [1.406, 9.676, 8.799], [8.386, 5.596, 8.728], [4.766, 9.256, 11.102], [11.449, 11.555, 13.094], [1.454, 6.64, 1.158], [3.353, 14.005, 5.917], [9.87, 0.657, 14.088], [1.665, 0.357, 7.588], [9.411, 9.334, 1.822], [0.092, 2.161, 6.938], [9.366, 3.896, 12.726], [10.624, 7.872, 6.03], [8.173, 2.884, 4.746], [5.333, 0.967, 5.79], [8.136, 3.923, 10.589], [13.219, 8.824, 0.697], [8.505, 13.172, 2.721], [5.389, 5.899, 12.788], [7.043, 5.47, 2.381], [11.978, 5.03, 1.096], [3.373, 8.172, 6.287], [2.575, 8.147, 14.024], [13.738, 6.5, 0.052], [10.342, 9.732, 9.022], [8.319, 2.533, 0.01], [5.979, 1.943, 0.044], [10.187, 5.848, 13.922], [11.048, 9.461, 14.3], [13.318, 9.498, 3.119]], "Sb": [[7.006, 9.116, 4.265], [11.336, 2.091, 12.336], [5.687, 14.444, 1.778], [0.49, 11.832, 1.141], [1.222, 3.429, 3.401], [5.202, 12.835, 13.87], [0.67, 0.513, 11.981], [2.363, 11.074, 10.822], [9.198, 12.989, 12.667], [1.936, 10.46, 6.236], [12.92, 2.179, 9.062], [11.412, 11.84, 6.035], [13.233, 9.087, 9.33], [5.944, 11.747, 3.793], [10.578, 0.59, 2.173], [13.98, 7.048, 11.936], [1.939, 4.051, 0.7], [11.017, 7.738, 12.26], [4.246, 12.735, 9.43], [2.925, 0.814, 1.778], [5.935, 8.594, 6.935], [2.667, 7.304, 8.735], [3.79, 6.004, 4.759], [10.438, 2.847, 7.678], [8.756, 9.364, 11.221], [0.253, 6.274, 7.498], [13.455, 4.958, 9.776], [2.253, 13.573, 14.046], [13.752, 1.302, 2.535], [1.944, 4.039, 6.997], [5.991, 5.726, 6.705], [2.856, 1.011, 9.98], [4.511, 11.741, 6.687], [9.489, 3.265, 2.319]], "Te": [[10.818, 12.387, 9.376], [11.193, 7.689, 3.249], [5.564, 2.738, 3.885], [10.879, 0.7, 5.787], [6.415, 11.375, 10.659], [3.279, 11.065, 2.856], [5.521, 0.694, 12.281], [7.969, 11.762, 0.436], [8.235, 5.659, 5.015], [4.883, 9.312, 13.825], [9.07, 10.262, 6.616], [5.12, 7.517, 2.754], [12.016, 4.481, 5.347], [4.816, 4.278, 0.633], [12.833, 13.27, 14.487], [10.862, 11.612, 3.192], [13.206, 3.058, 14.206], [2.649, 6.334, 12.14], [5.541, 3.955, 10.921], [0.788, 7.549, 3.589], [10.948, 6.281, 8.85], [14.382, 13.141, 3.901], [14.315, 13.054, 8.063], [8.997, 1.427, 9.9], [7.465, 13.976, 6.167], [5.436, 2.215, 8.044], [1.949, 3.747, 9.842], [0.507, 9.796, 13.364], [7.051, 7.278, 10.553], [8.113, 7.115, 0.425], [12.957, 9.378, 6.38]]}}, "structure_as_vasp_had_left_it": {"cubic_cell_side_angstrom": 14.501, "positions_angstrom": {"Ge": [[12.71, 11.368, 10.93], [0.237, 12.777, 10.635], [13.025, 2.059, 5.032], [13.66, 5.168, 3.268], [6.822, 14.488, 8.822], [2.47, 13.466, 3.666], [1.399, 9.709, 8.798], [8.382, 5.584, 8.724], [4.798, 9.27, 11.066], [11.443, 11.579, 13.104], [1.476, 6.636, 1.157], [3.36, 14.02, 5.915], [9.885, 0.667, 14.12], [1.666, 0.368, 7.582], [9.377, 9.353, 1.824], [0.099, 2.178, 6.945], [9.375, 3.909, 12.742], [10.689, 7.769, 6.03], [8.223, 2.92, 4.781], [5.361, 0.961, 5.797], [8.136, 3.93, 10.604], [13.21, 8.831, 0.692], [8.453, 13.176, 2.704], [5.412, 5.917, 12.809], [7.022, 5.494, 2.386], [12.004, 5.04, 1.098], [3.349, 8.175, 6.28], [2.591, 8.2, 14.053], [13.765, 6.507, 0.053], [10.358, 9.719, 9.056], [8.339, 2.552, 0.031], [5.995, 1.954, 0.054], [10.192, 5.863, 13.94], [11.032, 9.483, 14.314], [13.291, 9.484, 3.125]], "Sb": [[7.008, 9.131, 4.276], [11.35, 2.096, 12.349], [5.674, 14.457, 1.778], [0.491, 11.823, 1.133], [1.264, 3.37, 3.403], [5.18, 12.837, 13.874], [0.648, 0.55, 11.97], [2.355, 11.102, 10.835], [9.195, 13.026, 12.666], [1.924, 10.48, 6.224], [12.947, 2.17, 9.09], [11.395, 11.79, 6.027], [13.234, 9.097, 9.342], [5.953, 11.779, 3.823], [10.591, 0.597, 2.205], [14.013, 7.049, 11.944], [1.939, 4.027, 0.684], [11.034, 7.751, 12.275], [4.246, 12.769, 9.445], [2.904, 0.818, 1.773], [5.907, 8.614, 6.947], [2.666, 7.33, 8.75], [3.788, 5.997, 4.756], [10.447, 2.834, 7.704], [8.761, 9.369, 11.255], [0.255, 6.3, 7.496], [13.486, 4.96, 9.779], [2.235, 13.592, 14.04], [13.742, 1.269, 2.521], [1.954, 4.06, 6.981], [5.986, 5.734, 6.723], [2.85, 1.031, 9.981], [4.501, 11.75, 6.714], [9.54, 3.291, 2.339]], "Te": [[10.811, 12.388, 9.379], [11.156, 7.683, 3.211], [5.617, 2.734, 3.887], [10.903, 0.695, 5.803], [6.45, 11.392, 10.614], [3.299, 11.081, 2.824], [5.533, 0.7, 12.299], [7.952, 11.773, 0.408], [8.238, 5.701, 5.028], [4.938, 9.311, 13.798], [9.101, 10.135, 6.619], [5.107, 7.545, 2.753], [12.044, 4.505, 5.346], [4.817, 4.286, 0.646], [12.843, 13.289, 14.5], [10.847, 11.614, 3.176], [13.233, 3.047, 14.236], [2.661, 6.372, 12.166], [5.539, 3.96, 10.935], [0.707, 7.472, 3.615], [10.944, 6.283, 8.884], [14.393, 13.124, 3.904], [14.292, 13.096, 8.057], [9.018, 1.432, 9.914], [7.484, 13.96, 6.183], [5.459, 2.225, 8.047], [1.957, 3.778, 9.835], [0.478, 9.803, 13.347], [7.058, 7.28, 10.561], [8.093, 7.114, 0.408], [12.986, 9.363, 6.373]]}}, "notes_on_the_results": {"why_null": "Values of youngs_modulus_gpa, bulk_modulus_gpa and shear_modulus_gpa that aren't known to be sound are left out."}, "run_times": ["melt and quench on a learned NEP in LAMMPS, and an anneal on PET-MAD-S 1.6, 6 runs (100 atoms): 1,434 to 1,526 s each on 4 vCPUs (AMD EPYC).", "r²SCAN+rVV10 relaxation in our DFT code, 6 runs (100 atoms): 77 to 95 s each on 8 vCPUs (AMD EPYC).", "r²SCAN optical spectrum and HSE06 levels in our DFT code, 6 runs (100 atoms): 121 to 386 s each on 16 vCPUs (AMD EPYC, Intel Xeon)."]}